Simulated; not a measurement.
{"formula": "Cu2C3N3H5I2", "space_group": "P-1", "property": "band gap under pressure", "method": {"name": "r²SCAN+rVV10, from cells of slightly less and more volume with the shape and atoms relaxed, at 0 K", "program": "dft", "known_error": "In our tests of r²SCAN on nine mostly stiff crystals without moments, the gap's dE/d ln V was on average 1.0 eV from the measured one and its dE/dP 7 meV per GPa, though a soft crystal's error per GPa can be many times that."}, "notes": ["The slopes leave out spin–orbit coupling, which can change them.", "The remaining notes are on the crystal's structure and ground state.", "r²SCAN binds monovalent Cu in halides too weakly against divalent Cu and the metal, by 0.3 to 0.5 eV for each Cu atom in our tests against measurement. So it makes the real CuCl, CuBr and CuI unstable, and halides with less Cu too stable.", "r²SCAN+rVV10 puts Cu's and Ag's filled d levels too high, so such a compound's gap is typically 0.6 to 1.1 eV too narrow, and can close."], "caution": "Some of these results are doubtful; see the notes after them.", "values": {"gap_slope_with_pressure_meV_per_GPa": null, "gap_slope_with_log_volume_eV": null, "least_direct_gap_slope_with_log_volume_eV": null, "hydrostatic_bulk_modulus_GPa": null}, "structure": {"cell": {"a": 7.745, "b": 8.319, "c": 8.13, "alpha": 115.98, "beta": 97.9, "gamma": 105.73}, "sites": [["Cu", "2i", 0.0944, -0.0126, 0.1316], ["Cu", "2i", 0.3445, 0.0102, 0.9377], ["C", "2i", -0.0006, 0.3454, 0.6275], ["C", "2i", 0.1684, 0.7255, 0.51], ["C", "2i", 0.2902, 0.2656, 0.61], ["N", "2i", 0.0003, 0.1157, 0.3545], ["N", "2i", 0.0986, 0.2434, 0.5375], ["N", "2i", 0.1627, 0.8647, 0.6746], ["H", "2i", 0.0544, 0.4562, 0.7764], ["H", "2i", 0.2899, 0.6868, 0.5001], ["H", "2i", 0.3005, 0.1243, 0.5468], ["H", "2i", 0.3257, 0.3306, 0.765], ["H", "2i", 0.3843, 0.3577, 0.5711], ["I", "2i", 0.2331, 0.3052, 0.1072], ["I", "2i", 0.3428, 0.8327, 0.1316]], "relaxed_in": "r²SCAN+rVV10", "starting_structure": "a measured one from the Crystallography Open Database"}, "ground_state": {"method": "r²SCAN+rVV10", "program": "dft", "energy_above_hull_meV_per_atom": 226, "band_gap_eV": 2.17, "band_gap_with_spin_orbit_eV": 2.14, "magnetic_order": "none"}, "notes_on_the_results": {"notes": ["Under pressure the structure rearranges, with atoms moving by up to 0.50 Å, so the numbers that follow may be far off, and don't count as results. With 2% less and more volume (steps of 0.02 in ln V), and the shape and atoms relaxed, the pressure changes by +0.20 and −0.26 GPa, which is a bulk modulus of 11.5 GPa. Each 1% of volume changes a by −0.09%, b by 0.53% and c by 0.88%, and the angles too. The r²SCAN+rVV10 gap changes by +3 meV when squeezed and by +4 meV when stretched, so dE/d ln V is 0.01 eV and dE/dP is −1.2 meV per GPa. The least direct gap changes by +2 meV when squeezed and by −3 meV when stretched, so its dE/d ln V is −0.14 eV and its dE/dP is 11.9 meV per GPa.", "Its elastic constants didn't settle whether the structure is mechanically stable, and these results are for it with its symmetry kept."]}, "run_times": {"this_property": ["r²SCAN+rVV10 relaxation in a fixed cell, 11 runs (30 atoms, 100 k-points): from 23 s (1 step) to 1.8 min (10 steps) on 16 vCPUs (AMD EPYC), summing to 16 min.", "r²SCAN+rVV10 single point with band energies, 3 runs (30 atoms, 3×3×3 k-mesh): from 16 s (bands at 56 k-points) to 20 s (bands at 80 k-points) on 16 vCPUs (AMD EPYC), summing to 55 s.", "Together these used 4.4 vCPU-hours."]}}